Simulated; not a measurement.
{"material": "amorphous Si₀.₉Al₀.₁O₁.₉₅ on InAlAs₂", "family": "amorphous insulators on silicon, germanium and other cubic channels", "design": {"channel": "InAlAs2", "host": "Si", "guest": "Al", "share": 0.1, "nitrogen": 0}, "what": "band alignment of amorphous Si₀.₉Al₀.₁O₁.₉₅ and InAlAs₂(001), as the mean of 10 stacks", "method": "A stack is periodic, with two abrupt interfaces on InAlAs₂(001), and has no native oxide, interlayer, hydrogen or fixed charge. Both of the channel's faces end in Al and In. The insulator has just enough extra anions to take the electrons of the faces' cut bonds. The channel is an unstrained, ordered cell of eight atoms, and not a random alloy. The insulator was melted and quenched between the faces by the learned potential PET-MAD, with every mass set to 25 u, under restraints that keep the channel whole, its back bonds free of anions, the anions apart and the film unpolarised. Then r²SCAN relaxed it for up to about eight steps at one k-point, with the channel's inner planes held, and lined up the two sides by the potentials at their atoms. The insulator's edges are medians over 6 cells of the glass alone, which PET-MAD quenched and r²SCAN relaxed. They are from PBE0 with 1/ε∞ of exact exchange, in one snapshot of PET-MAD's zero-point and 300 K vibrations. The channel's edges are HSE06's at r²SCAN's lattice, with the valence edge raised as spin–orbit coupling raises r²SCAN's. The code is our DFT code, but for the channel's lattice and spin–orbit shift and the glass's ε∞, which are VASP's. The optical permittivity is from r²SCAN in VASP.", "check_against_measurements": {"summary": "This method failed its check, against internal photoemission from one group on 12 channels and photoemission from seven groups on silicon. Between channels, a change in the insulator's conduction edge over the channel's valence edge was 0.68 eV off (root mean square), where 0.5 was allowed and predicting no change gives 0.70. A change of insulator was 0.69 eV off for electrons, against 0.64, and 0.87 for holes, against 0.92. Without silica, both were about twice as far off as predicting no change. Against internal photoemission, the conduction edges of insulators other than silica lay 0.5 eV too low on silicon, on average, and 0.5 eV too high on germanium. Barriers for holes were 0.7 eV too high on average, and Al₂O₃'s and HfO₂'s on silicon 0.9 to 2.3 eV too high. Nine of the alloy channels weren't compared, SiGe among them. The channel's gap, which the barrier for electrons subtracts, is unchecked, as are the density, the permittivity and the bonds.", "properties": {}}, "caveats": ["The potential feels no long-range field, and it sets where the ions near the interface end up, and so the interface's dipole. Melting eight pairs again in r²SCAN moved their mean barriers by up to 0.7 eV, and the standard errors leave that out.", "A stack has a gap if r²SCAN gives it over 0.3 eV at its one k-point. The others are averaged in, and the mean is unsound if they are the majority.", "By our own rule, a cell is partly crystallised if its cations' strongest Bragg peak is over half a perfect crystal's. Glassy ones have 0.15 to 0.4 of it, and some lie between.", "The hybrid's gaps of these glasses can miss those of real films by about 2 eV either way. Silica's is 9.9 eV against a measured 8.9 (Afanas'ev and Stesmans, 2000)."], "percent_of_stacks_with_a_gap": 100.0, "channel_gap_ev": 1.361, "values": {"electron_barrier_ev": 3.741, "hole_barrier_ev": 4.214, "insulator_gap_ev": 9.317, "density_g_cm3": 2.259, "optical_permittivity": 2.162}, "standard_errors_of_sampling": {"electron_barrier_ev": 0.192, "hole_barrier_ev": 0.197, "insulator_gap_ev": 0.157, "density_g_cm3": 0.031, "optical_permittivity": 0.019}, "standard_deviation_between_stacks_ev": 0.56, "with_the_glass_edges_from": {"r2scan": {"electron_barrier_ev": 2.516, "hole_barrier_ev": 1.574}, "hse06": {"electron_barrier_ev": 2.754, "hole_barrier_ev": 2.455}, "dielectric_dependent_pbe0_at_rest": {"electron_barrier_ev": 3.827, "hole_barrier_ev": 4.413}}, "partly_crystallised_but_counted_with_the_rest": {"stacks": "0 of 10", "cells_of_the_glass": "0 of 6"}, "definitions": "The barrier for holes is the channel's valence edge less the insulator's, and that for electrons is the insulator's conduction edge less the channel's. By our own rule, the glass's valence edge passes over one filled level for every 20 anions, which in oxides usually puts it 0.2 to 0.7 eV under the highest, and with nitrogen can put it further. Its conduction edge passes over up to as many empty levels that are spread over fewer than ten atoms.", "run_times": ["r²SCAN and HSE06 on the channel's crystal in our DFT code (8 atoms): 322 s on 16 vCPUs (Intel Xeon).", "melt, quench and vibrations of the glass with PET-MAD, 6 runs (118 atoms): 2,426 to 2,746 s each on 4 vCPUs (AMD EPYC).", "r²SCAN relaxation of the glass in our DFT code, 6 runs (118 atoms): 82 to 181 s each on 16 vCPUs (AMD EPYC, Intel Xeon).", "levels of the glass in our DFT code, once with HSE06 and twice with dielectric-dependent PBE0, 6 runs (118 atoms): 219 to 574 s each on 16 vCPUs (AMD EPYC, Intel Xeon).", "melt and quench of the insulator on the channel with PET-MAD, 10 runs (262 atoms): 697 to 2,441 s each on 16 vCPUs (AMD EPYC, Intel Xeon).", "r²SCAN relaxation of the stack in our DFT code, 10 runs (262 atoms): 252 to 431 s each on 16 vCPUs (AMD EPYC, Intel Xeon)."]}